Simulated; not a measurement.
{"property": "adsorption energy", "adsorbate": "AcOH", "adsorbate_name": "acetic acid", "adsorbate_formula": "C2H4O2", "surface": "bare θ-TaN(0001), ending in Ta", "series": ["Adsorption of the carboxylic acids, RCOOH, on bare θ-TaN(0001), ending in Ta, changing the group R"], "definition": "The energy of the slab with one adsorbate, less those of the relaxed clean slab and the free adsorbate, so that a negative one means binding. It has no zero-point, thermal or spin–orbit term.", "method": "Plane-wave PAW DFT, with a dipole correction and Gaussian smearing of 0.2 eV, extrapolated to none. r²SCAN+rVV10 relaxed the slabs at a cutoff of 570 eV with a shifted 2×2 mesh, and their energies are single points with a shifted 3×3 mesh. rev-vdW-DF2 and vdW-DF2 each relaxed the lowest structure and its references again, with no search of its own (so a looser form may be lower in it) and with the slab scaled to its own lattice, at 510 eV (570 for vdW-DF2). The free adsorbate is in a box, at Γ with 0.01 eV of smearing. The DFT code's cutoffs are the middle of a smooth edge, and its single points have its search for lower electronic states. The slab's runs have no spin.", "slab": "The slab was cut from the bulk crystal, with 7 atomic layers, and Ta outermost on both sides. The lowest 3 are held at the bulk's places. Its cell has 48 Ta and 36 N, and one adsorbate on one side, which is 1.12 per nm².", "search": "The learned potential PET-MAD with D3 and another learned potential proposed poses from 240 starts and 48 further moves. DFT took a few steps in 10 trials, and went on to relax 3. The search was for the whole molecule, and didn't look for its reactions, whose products may lie much lower. Starts were put in contact, so a barrier may lie between the gas and a structure here.", "known_errors": "Against 5 measured energies of small molecules on RuO₂, IrO₂ and TiN, r²SCAN+rVV10 failed our check. It missed them by 0.47 eV on average (41% of their mean), mostly binding too strongly. The other methods' errors in the energies were 31% in rev-vdW-DF2, 17% in vdW-DF2 and 36% in RPBE. Against the RPA on its own structures, on Cu, Ru, Mo and TiN, r²SCAN+rVV10 bound molecules more strongly by 0.42 eV on average (44%, in 38 cases), and atoms and radicals by 0.45 eV (12%, in 17). rev-vdW-DF2 did so by 21% and 13%. In 70 random cases, two searches that were at least as thorough as this one differed by over 0.05 eV in five (by up to 1.2 eV, or about 50%), and in a sixth only one of them found a minimum with the molecule whole. So a lower structure is missed in a few per cent or more. In 25 cases, 1.3 to 2 times the area moved the energy by 0.02 eV on average (1%), and 0.19 at most. On ten metallic faces two more held layers moved CO's and O's energies by 0.06 eV on average (2%), and by 0.13 at most.", "notes": ["θ-TaN has the structure of WC, and isn't the usual hexagonal phase, ε. Barrier films are mostly cubic or amorphous.", "The energies here count from a higher, metastable form."], "adsorption_energy_eV": {"r²SCAN+rVV10": -2.85, "rev-vdW-DF2": null, "vdW-DF2": null}, "why_null": {"rev-vdW-DF2": "It didn't keep this form in that functional. It is split into C2H4O (bonded to the surface's Ta) and O (bonded to the surface's Ta). Within the adsorbate 1 C–O bond opened.", "vdW-DF2": "It didn't keep this form in that functional. It is split into C2H3 (bonded to the surface's Ta), O (bonded to the surface's Ta) and OH (bonded to the surface's Ta). Within the adsorbate 2 C–O bonds opened."}, "lower_product_from_another_start": {"about": "So in r²SCAN+rVV10 the whole adsorbate is at best metastable. The barrier to this wasn't calculated and may be high, and other products may lie lower.", "binding": "It is split into C2H3O (bonded to the surface's Ta), O (bonded to the surface's Ta) and H (bonded to the surface's Ta). Within the adsorbate 1 C–O and 1 O–H bonds opened.", "energy_from_the_same_zero_eV": {"r²SCAN+rVV10": -7.56, "rev-vdW-DF2": -6.89, "vdW-DF2": -6.17}}, "log10_of_the_desorption_rate_per_s": {"about": "Only an estimate, which takes the binding energy for the barrier. Its prefactor of 1e16 per second is assumed, and could be off by two or three powers of ten. Each 0.1 eV of error in the energy is about another, and r²SCAN+rVV10 mostly binds too strongly, so the true rate is probably higher. A reaction may come first.", "150 °C": {"r²SCAN+rVV10": -18}, "300 °C": {"r²SCAN+rVV10": -9}}, "in_r²SCAN+rVV10": {"geometry": {"about": "A bond here is a distance within 0.4 Å of the sum of two covalent radii, or 0.3 Å with H.", "binding": "1 of its C is bonded to 1 Ta of the surface; 1 of its O is bonded to 3 Ta of the surface; 1 of its O is bonded to 1 Ta of the surface.", "bonds_to_the_surface": {"adsorbate C (which had bonds to 1 C and 2 O) to surface Ta (which had 3 N among its neighbours)": {"ang": [2.19], "bond_index_ICOBI": [0.57]}, "adsorbate O (which had bonds to 1 C) to surface Ta (which had 3 N among its neighbours)": {"ang": [2.1, 2.19, 2.29], "bond_index_ICOBI": [0.48, 0.36, 0.34]}, "adsorbate O (which had bonds to 1 C and 1 H) to surface Ta (which had 3 N among its neighbours)": {"ang": [2.29], "bond_index_ICOBI": [0.32]}}, "height_of_its_lowest_O_over_the_outermost_Ta_ang": 1.35, "its_most_changed_bonds_free_and_adsorbed_ang": {"C–O": [[1.203, 1.538], [1.356, 1.426]], "C–C": [[1.496, 1.487]], "C–H": [[1.091, 1.098], [1.085, 1.091], [1.09, 1.089]]}, "largest_move_in_the_slab_but_for_H_ang": {"Ta": 0.1}, "shortest_distance_to_its_periodic_images_ang": 6.91}, "parts_of_the_energy_eV": {"straining_the_slab": 0.16, "straining_the_adsorbate": 4.53, "joining_the_two_in_those_shapes": -7.54}, "rVV10's_term_within_the_whole_eV": -0.42, "bader_charges_e": {"net_on_the_adsorbate's_atoms": -1.18, "at_its_closest_bonds_before_and_after": {"adsorbate C (which had bonds to 1 C and 2 O)": [1.64, 0.48], "adsorbate O (which had bonds to 1 C)": [-1.23, -1.17], "adsorbate O (which had bonds to 1 C and 1 H)": [-1.15, -1.21], "surface Ta (which had 3 N among its neighbours)": [0.79, 1.21]}}, "dipole_of_the_free_adsorbate_debye": 1.77, "work_function_clean_and_covered_eV": [5.23, 4.08], "d_band_centre_of_the_clean_site_from_the_fermi_level_eV": {"Ta": 1.42}, "structure": {"about": "In Å, from the slab's nearest atom, with z along the outward normal.", "cell_ang": [[10.15, 0.0, 0.0], [-5.075, 8.79, 0.0], [0.0, 0.0, 30.0]], "adsorbate": ["C 0.21 2.72 3.41", "C -0.32 2.35 2.08", "O 0.70 1.43 1.37", "O -1.55 1.63 2.17", "H 0.29 1.84 4.07", "H -0.46 3.45 3.87", "H 1.20 3.17 3.31", "H -1.51 0.85 2.75"], "nearest_atoms_of_the_slab": ["Ta 0.00 0.00 0.00", "Ta 0.03 3.03 0.03", "Ta -2.53 1.48 0.10", "Ta 2.56 1.52 0.04", "N 0.86 1.52 -1.43", "Ta 2.56 -1.42 0.01", "Ta -2.55 4.49 0.02", "Ta -2.51 -1.43 0.00", "Ta 2.57 4.47 -0.01", "N -1.67 3.00 -1.43"]}}, "orbital_levels_from_the_vacuum_eV": {"about": "An empty level within 1.2 eV of the vacuum is left out.", "r²SCAN+rVV10": {"free_adsorbate": {"highest_filled": -6.82}}}, "runs_below": "They are those on the slab with its adsorbate, and any that ran out of memory. The references' had like inputs, and are left out with their warnings. The first steps were stopped after six on purpose, which the DFT code can call a failure.", "run_times": ["relaxations with a learned potential, and not DFT (92 atoms): 24 s on one shared H100.", "search for poses with the learned potential PET-MAD-S 1.6.0 and D3 (92 atoms): 1,317 s on 16 vCPUs (AMD EPYC).", "r²SCAN+rVV10 first steps from several poses in the DFT code, 3 runs (92 atoms): 722 to 1,391 s each on 8 vCPUs (AMD EPYC).", "r²SCAN+rVV10 relaxation, 2 runs (92 atoms): 790 to 1,088 s each on 8 vCPUs (AMD EPYC).", "run in the DFT code that needed more memory, 2 runs: 762 to 900 s each on 8 vCPUs (AMD EPYC).", "r²SCAN+rVV10 single point (92 atoms): 749 s on 16 vCPUs (AMD EPYC).", "r²SCAN+rVV10 single point (92 atoms): 827 s on 8 vCPUs (AMD EPYC).", "rev-vdW-DF2 relaxation, 2 runs (92 atoms): 378 to 385 s each on 8 vCPUs (AMD EPYC).", "rev-vdW-DF2 single point, 2 runs (92 atoms): 186 to 249 s each on 8 vCPUs (AMD EPYC).", "vdW-DF2 relaxation, 2 runs (92 atoms): 482 to 1,952 s each on 8 vCPUs (AMD EPYC).", "vdW-DF2 single point, 2 runs (92 atoms): 336 to 346 s each on 8 vCPUs (AMD EPYC)."]}